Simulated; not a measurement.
{"material": "amorphous Hf₀.₈Ba₀.₂O₁.₈ on 4H-SiC", "family": "amorphous insulators on GaN and silicon carbide", "design": {"channel": "4H-SiC", "host": "Hf", "guest": "Ba", "share": 0.2, "nitrogen": 0}, "what": "one periodic stack of amorphous Hf₀.₈Ba₀.₂O₁.₈ and 4H-SiC(0001), with two interfaces", "formula": "Ba7Hf28C120H24O75Si120", "method": "Quenched from the melt with the learned potential PET-MAD, and partly relaxed in r²SCAN with the channel's inner planes held. The barriers use this stack's line-up, HSE06 edges for the channel, and dielectric-dependent PBE0 edges for the vibrating glass. The channel is two mirrored halves, whose backs are capped with hydrogen and face each other across a gap.", "check_against_measurements": {"summary": "Barriers for holes were compared with 18 photoemission values from three groups, mostly of simple oxides on GaN. A change of insulator within one group's values was 0.63 eV off, against 1.03 eV for predicting no change, but among the metal oxides alone it was hardly better than predicting no change. Barriers for electrons failed the same check (1.6 eV off, no better than no change), and oxynitrides, the interface's own dipole and the other properties are unchecked.", "properties": {"barrier for holes": {"bar": "missed, with an error in a change of 0.63 eV, where 0.5 was allowed and predicting no change gives 1.03", "least_change_taken_as_resolved": "0.65 eV"}}, "failed": {"barrier for electrons": "an error in a change of 1.63 eV, against a bar of 0.50 and 1.60 for predicting no change"}}, "known_limit": "Against 12 measured cases on GaN and SiC, ten of this method's conduction edges were within about 0.8 eV, as often high as low. MgO's was about 3 eV too low, and that of an oxide of Al and Ti 1.5 eV too high. So a change in the barrier for electrons between insulators was no better than predicting none.", "caveats": ["By our own rule, a cell is partly crystallised if its cations' strongest Bragg peak is over half a perfect crystal's. Glassy ones have 0.15 to 0.4 of it, and some lie between.", "The hybrid's gaps of these glasses can miss those of real films by about 2 eV either way. Silica's is 9.9 eV against a measured 8.9 (Afanas'ev and Stesmans, 2000), and MgO's barriers on GaN are 2.3 eV for holes and 0.1 for electrons, against a measured 1.2 and 2.8 (Supardan and colleagues, 2019)."], "against_photoemission": "This very pair wasn't compared. In the check's HfO₂ on 4H-SiC, the insulator's conduction edge over the channel's valence edge is 0.23 eV above one group's measured value, and the barrier for holes is 0.57 eV above one group's measured value. This design may miss by another amount.", "quench_ps": 13.8, "partly_crystallised": false, "strongest_bragg_peak_of_the_cations": 0.363, "barriers_ev": {"electrons": 1.294, "holes": 1.727}, "r2scan_gap_at_one_k_point_ev": 1.412, "largest_force_left_ev_angstrom": 0.083, "structure_from_learned_potential": {"lattice_angstrom": [[9.228, 5.328, 0.0], [-9.228, 5.328, 0.0], [0.0, 0.0, 46.778]], "sites_fractional": [["Si", 0.9946, 0.4985, 0.5849], ["Si", 0.1652, 0.8353, 0.5839], ["Si", 0.999, 0.9995, 0.5868], ["Si", 0.1632, 0.3368, 0.5862], ["Si", 0.3298, 0.6696, 0.586], ["Si", 0.3398, 0.1636, 0.5854], ["Si", 0.4999, 0.4983, 0.5872], ["Si", 0.6688, 0.8366, 0.5883], ["Si", 0.499, 0.9992, 0.5858], ["Si", 0.6654, 0.3345, 0.5857], ["Si", 0.8297, 0.6649, 0.5847], ["Si", 0.8303, 0.1679, 0.5868], ["C", 0.1632, 0.6663, 0.5719], ["C", 0.3336, 0.9964, 0.571], ["C", 0.1678, 0.1677, 0.5744], ["C", 0.3334, 0.5023, 0.5737], ["C", 0.5006, 0.8332, 0.5736], ["C", 0.5007, 0.335, 0.572], ["C", 0.6643, 0.668, 0.5734], ["C", 0.8339, 0.0023, 0.5734], ["C", 0.6646, 0.1669, 0.573], ["C", 0.8303, 0.4998, 0.5718], ["C", 0.9969, 0.8335, 0.5723], ["C", 0.996, 0.3321, 0.5722], ["Si", 0.1662, 0.6665, 0.5317], ["Si", 0.3338, 0.9994, 0.5314], ["Si", 0.1666, 0.1669, 0.5328], ["Si", 0.3337, 0.5005, 0.5326], ["Si", 0.5003, 0.8331, 0.5325], ["Si", 0.5003, 0.3339, 0.532], ["Si", 0.6658, 0.667, 0.5325], ["Si", 0.8335, 0.0005, 0.5326], ["Si", 0.6662, 0.1667, 0.5322], ["Si", 0.8325, 0.4998, 0.5317], ["Si", 0.9992, 0.8335, 0.5318], ["Si", 0.999, 0.3326, 0.532], ["C", 0.1667, 0.5, 0.5187], ["C", 0.3333, 0.8333, 0.5187], ["C", 0.1667, 1.0, 0.5187], ["C", 0.3333, 0.3333, 0.5187], ["C", 0.5, 0.6667, 0.5187], ["C", 0.5, 0.1667, 0.5187], ["C", 0.6667, 0.5, 0.5187], ["C", 0.8333, 0.8333, 0.5187], ["C", 0.6667, 1.0, 0.5187], ["C", 0.8333, 0.3333, 0.5187], ["C", 0.0, 0.6667, 0.5187], ["C", 0.0, 0.1667, 0.5187], ["Si", 0.1667, 0.5, 0.4782], ["Si", 0.3333, 0.8333, 0.4782], ["Si", 0.1667, 1.0, 0.4782], ["Si", 0.3333, 0.3333, 0.4782], ["Si", 0.5, 0.6667, 0.4782], ["Si", 0.5, 0.1667, 0.4782], ["Si", 0.6667, 0.5, 0.4782], ["Si", 0.8333, 0.8333, 0.4782], ["Si", 0.6667, 1.0, 0.4782], ["Si", 0.8333, 0.3333, 0.4782], ["Si", 0.0, 0.6667, 0.4782], ["Si", 0.0, 0.1667, 0.4782], ["C", 0.1667, 0.6667, 0.4647], ["C", 0.3333, 0.0, 0.4647], ["C", 0.1667, 0.1667, 0.4647], ["C", 0.3333, 0.5, 0.4647], ["C", 0.5, 0.8333, 0.4647], ["C", 0.5, 0.3333, 0.4647], ["C", 0.6667, 0.6667, 0.4647], ["C", 0.8333, 0.0, 0.4647], ["C", 0.6667, 0.1667, 0.4647], ["C", 0.8333, 0.5, 0.4647], ["C", 0.0, 0.8333, 0.4647], ["C", 0.0, 0.3333, 0.4647], ["Si", 0.1667, 0.6667, 0.4243], ["Si", 0.3333, 0.0, 0.4243], ["Si", 0.1667, 0.1667, 0.4243], ["Si", 0.3333, 0.5, 0.4243], ["Si", 0.5, 0.8333, 0.4243], ["Si", 0.5, 0.3333, 0.4243], ["Si", 0.6667, 0.6667, 0.4243], ["Si", 0.8333, 0.0, 0.4243], ["Si", 0.6667, 0.1667, 0.4243], ["Si", 0.8333, 0.5, 0.4243], ["Si", 0.0, 0.8333, 0.4243], ["Si", 0.0, 0.3333, 0.4243], ["C", 1.0, 0.5, 0.411], ["C", 0.1667, 0.8333, 0.411], ["C", 0.0, 0.0, 0.411], ["C", 0.1667, 0.3333, 0.411], ["C", 0.3333, 0.6667, 0.411], ["C", 0.3333, 0.1667, 0.411], ["C", 0.5, 0.5, 0.411], ["C", 0.6667, 0.8333, 0.411], ["C", 0.5, 1.0, 0.411], ["C", 0.6667, 0.3333, 0.411], ["C", 0.8333, 0.6667, 0.411], ["C", 0.8333, 0.1667, 0.411], ["Si", 1.0, 0.5, 0.3705], ["Si", 0.1667, 0.8333, 0.3705], ["Si", 0.0, 0.0, 0.3705], ["Si", 0.1667, 0.3333, 0.3705], ["Si", 0.3333, 0.6667, 0.3705], ["Si", 0.3333, 0.1667, 0.3705], ["Si", 0.5, 0.5, 0.3705], ["Si", 0.6667, 0.8333, 0.3705], ["Si", 0.5, 1.0, 0.3705], ["Si", 0.6667, 0.3333, 0.3705], ["Si", 0.8333, 0.6667, 0.3705], ["Si", 0.8333, 0.1667, 0.3705], ["C", 0.1667, 0.6667, 0.3571], ["C", 0.3333, 0.0, 0.3571], ["C", 0.1667, 0.1667, 0.3571], ["C", 0.3333, 0.5, 0.3571], ["C", 0.5, 0.8333, 0.3571], ["C", 0.5, 0.3333, 0.3571], ["C", 0.6667, 0.6667, 0.3571], ["C", 0.8333, 0.0, 0.3571], ["C", 0.6667, 0.1667, 0.3571], ["C", 0.8333, 0.5, 0.3571], ["C", 0.0, 0.8333, 0.3571], ["C", 0.0, 0.3333, 0.3571], ["H", 0.1667, 0.6667, 0.3342], ["H", 0.3333, 0.0, 0.3342], ["H", 0.1667, 0.1667, 0.3342], ["H", 0.3333, 0.5, 0.3342], ["H", 0.5, 0.8333, 0.3342], ["H", 0.5, 0.3333, 0.3342], ["H", 0.6667, 0.6667, 0.3342], ["H", 0.8333, 0.0, 0.3342], ["H", 0.6667, 0.1667, 0.3342], ["H", 0.8333, 0.5, 0.3342], ["H", 0.0, 0.8333, 0.3342], ["H", 0.0, 0.3333, 0.3342], ["Si", 0.0024, 0.5033, 0.9996], ["Si", 0.1652, 0.8344, 0.9998], ["Si", 0.9996, 0.0, 0.9979], ["Si", 0.1691, 0.338, 0.999], ["Si", 0.3334, 0.6673, 0.9996], ["Si", 0.3333, 0.1679, 0.9992], ["Si", 0.4994, 0.5008, 0.0001], ["Si", 0.6682, 0.8359, 0.008], ["Si", 0.4996, 0.0052, 0.9995], ["Si", 0.6662, 0.335, 0.9997], ["Si", 0.837, 0.6693, 0.9996], ["Si", 0.8329, 0.1712, 0.9997], ["C", 0.1679, 0.6684, 0.0134], ["C", 0.3325, 0.0007, 0.0133], ["C", 0.1662, 0.1684, 0.0123], ["C", 0.3351, 0.5028, 0.0137], ["C", 0.5001, 0.8363, 0.0129], ["C", 0.5003, 0.3348, 0.0134], ["C", 0.6689, 0.6683, 0.0135], ["C", 0.8345, 0.0042, 0.0133], ["C", 0.6663, 0.1691, 0.0136], ["C", 0.834, 0.5013, 0.0131], ["C", 0.9993, 0.835, 0.0135], ["C", 0.0008, 0.3357, 0.0131], ["Si", 0.1664, 0.6664, 0.0536], ["Si", 0.333, 0.0004, 0.0535], ["Si", 0.1668, 0.1669, 0.053], ["Si", 0.3329, 0.4997, 0.0537], ["Si", 0.4991, 0.8339, 0.0544], ["Si", 0.4996, 0.333, 0.0536], ["Si", 0.6673, 0.6662, 0.0546], ["Si", 0.8346, 0.0017, 0.0544], ["Si", 0.6665, 0.1677, 0.0538], ["Si", 0.8339, 0.5002, 0.0536], ["Si", 0.0003, 0.8338, 0.0536], ["Si", 0.0003, 0.3341, 0.0535], ["C", 0.1667, 0.5, 0.0672], ["C", 0.3333, 0.8333, 0.0672], ["C", 0.1667, 1.0, 0.0672], ["C", 0.3333, 0.3333, 0.0672], ["C", 0.5, 0.6667, 0.0672], ["C", 0.5, 0.1667, 0.0672], ["C", 0.6667, 0.5, 0.0672], ["C", 0.8333, 0.8333, 0.0672], ["C", 0.6667, 1.0, 0.0672], ["C", 0.8333, 0.3333, 0.0672], ["C", 0.0, 0.6667, 0.0672], ["C", 0.0, 0.1667, 0.0672], ["Si", 0.1667, 0.5, 0.1077], ["Si", 0.3333, 0.8333, 0.1077], ["Si", 0.1667, 1.0, 0.1077], ["Si", 0.3333, 0.3333, 0.1077], ["Si", 0.5, 0.6667, 0.1077], ["Si", 0.5, 0.1667, 0.1077], ["Si", 0.6667, 0.5, 0.1077], ["Si", 0.8333, 0.8333, 0.1077], ["Si", 0.6667, 1.0, 0.1077], ["Si", 0.8333, 0.3333, 0.1077], ["Si", 0.0, 0.6667, 0.1077], ["Si", 0.0, 0.1667, 0.1077], ["C", 0.1667, 0.6667, 0.1211], ["C", 0.3333, 0.0, 0.1211], ["C", 0.1667, 0.1667, 0.1211], ["C", 0.3333, 0.5, 0.1211], ["C", 0.5, 0.8333, 0.1211], ["C", 0.5, 0.3333, 0.1211], ["C", 0.6667, 0.6667, 0.1211], ["C", 0.8333, 0.0, 0.1211], ["C", 0.6667, 0.1667, 0.1211], ["C", 0.8333, 0.5, 0.1211], ["C", 0.0, 0.8333, 0.1211], ["C", 0.0, 0.3333, 0.1211], ["Si", 0.1667, 0.6667, 0.1615], ["Si", 0.3333, 0.0, 0.1615], ["Si", 0.1667, 0.1667, 0.1615], ["Si", 0.3333, 0.5, 0.1615], ["Si", 0.5, 0.8333, 0.1615], ["Si", 0.5, 0.3333, 0.1615], ["Si", 0.6667, 0.6667, 0.1615], ["Si", 0.8333, 0.0, 0.1615], ["Si", 0.6667, 0.1667, 0.1615], ["Si", 0.8333, 0.5, 0.1615], ["Si", 0.0, 0.8333, 0.1615], ["Si", 0.0, 0.3333, 0.1615], ["C", 1.0, 0.5, 0.1748], ["C", 0.1667, 0.8333, 0.1748], ["C", 0.0, 0.0, 0.1748], ["C", 0.1667, 0.3333, 0.1748], ["C", 0.3333, 0.6667, 0.1748], ["C", 0.3333, 0.1667, 0.1748], ["C", 0.5, 0.5, 0.1748], ["C", 0.6667, 0.8333, 0.1748], ["C", 0.5, 1.0, 0.1748], ["C", 0.6667, 0.3333, 0.1748], ["C", 0.8333, 0.6667, 0.1748], ["C", 0.8333, 0.1667, 0.1748], ["Si", 1.0, 0.5, 0.2153], ["Si", 0.1667, 0.8333, 0.2153], ["Si", 0.0, 0.0, 0.2153], ["Si", 0.1667, 0.3333, 0.2153], ["Si", 0.3333, 0.6667, 0.2153], ["Si", 0.3333, 0.1667, 0.2153], ["Si", 0.5, 0.5, 0.2153], ["Si", 0.6667, 0.8333, 0.2153], ["Si", 0.5, 1.0, 0.2153], ["Si", 0.6667, 0.3333, 0.2153], ["Si", 0.8333, 0.6667, 0.2153], ["Si", 0.8333, 0.1667, 0.2153], ["C", 0.1667, 0.6667, 0.2288], ["C", 0.3333, 0.0, 0.2288], ["C", 0.1667, 0.1667, 0.2288], ["C", 0.3333, 0.5, 0.2288], ["C", 0.5, 0.8333, 0.2288], ["C", 0.5, 0.3333, 0.2288], ["C", 0.6667, 0.6667, 0.2288], ["C", 0.8333, 0.0, 0.2288], ["C", 0.6667, 0.1667, 0.2288], ["C", 0.8333, 0.5, 0.2288], ["C", 0.0, 0.8333, 0.2288], ["C", 0.0, 0.3333, 0.2288], ["H", 0.1667, 0.6667, 0.2517], ["H", 0.3333, 0.0, 0.2517], ["H", 0.1667, 0.1667, 0.2517], ["H", 0.3333, 0.5, 0.2517], ["H", 0.5, 0.8333, 0.2517], ["H", 0.5, 0.3333, 0.2517], ["H", 0.6667, 0.6667, 0.2517], ["H", 0.8333, 0.0, 0.2517], ["H", 0.6667, 0.1667, 0.2517], ["H", 0.8333, 0.5, 0.2517], ["H", 0.0, 0.8333, 0.2517], ["H", 0.0, 0.3333, 0.2517], ["Hf", 0.6069, 0.1057, 0.7826], ["Hf", 0.965, 0.7258, 0.8193], ["O", 0.6735, 0.3405, 0.6212], ["O", 0.8334, 0.5034, 0.9203], ["O", 0.3377, 0.6713, 0.9651], ["O", 0.1159, 0.9043, 0.7944], ["O", 0.8764, 0.8174, 0.8442], ["O", 0.3093, 0.6784, 0.6213], ["O", 0.3433, 0.1681, 0.9646], ["O", 0.876, 0.0036, 0.9023], ["O", 0.385, 0.7692, 0.8742], ["Hf", 0.246, 0.8437, 0.8828], ["O", 0.3495, 0.5199, 0.9113], ["Hf", 0.7422, 0.706, 0.7116], ["O", 0.6894, 0.6812, 0.9132], ["O", 0.7834, 0.538, 0.8274], ["Hf", 0.0891, 0.8002, 0.7545], ["O", 0.5911, 0.7784, 0.7194], ["O", 0.639, 0.7932, 0.8643], ["O", 0.4128, 0.8949, 0.8024], ["O", 0.1779, 0.3593, 0.9646], ["O", 0.0194, 0.8186, 0.9017], ["Hf", 0.3044, 0.0082, 0.8172], ["O", 0.5398, 0.4868, 0.7986], ["O", 0.7124, 0.0687, 0.6765], ["O", 0.4118, 0.0023, 0.8543], ["O", 0.7061, 0.3196, 0.7771], ["Ba", 0.6122, 0.3005, 0.8607], ["O", 0.1193, 0.7009, 0.6617], ["O", 0.6631, 0.1709, 0.9155], ["Ba", 0.2818, 0.242, 0.654], ["O", 0.5021, 0.0111, 0.9648], ["O", 0.5791, 0.5807, 0.681], ["O", 0.2663, 0.459, 0.8483], ["O", 0.3251, 0.0095, 0.9097], ["O", 0.1563, 0.3566, 0.6208], ["O", 0.862, 0.9196, 0.7278], ["O", 0.4371, 0.0558, 0.6717], ["O", 0.5168, 0.3302, 0.9145], ["Hf", 0.99, 0.8094, 0.6475], ["Ba", 0.3389, 0.6293, 0.774], ["O", 0.1629, 0.8487, 0.6191], ["O", 0.9377, 0.7209, 0.7242], ["Hf", 0.6677, 0.5016, 0.6498], ["O", 0.012, 0.4399, 0.6849], ["Ba", 0.9989, 0.0881, 0.7801], ["O", 0.8533, 0.6249, 0.675], ["O", 0.6861, 0.8547, 0.6231], ["O", 0.1655, 0.677, 0.9147], ["O", 0.2598, 0.4571, 0.6719], ["Hf", 0.6623, 0.6721, 0.8272], ["Hf", 0.2019, 0.5211, 0.9358], ["O", 0.7995, 0.7368, 0.7925], ["Hf", 0.3441, 0.3712, 0.8208], ["Hf", 0.5228, 0.8979, 0.8384], ["O", 0.5027, 0.7143, 0.8186], ["Hf", 0.0483, 0.0144, 0.7043], ["O", 0.1478, 0.8235, 0.9655], ["O", 0.8607, 0.8653, 0.6735], ["O", 0.9313, 0.2017, 0.7299], ["O", 0.1526, 0.9951, 0.7391], ["Hf", 0.0225, 0.6211, 0.6982], ["O", 0.9824, 0.9938, 0.9643], ["O", 0.366, 0.1493, 0.6184], ["Ba", 0.6451, 0.914, 0.9325], ["O", 0.1413, 0.8038, 0.845], ["Hf", 0.421, 0.6276, 0.6947], ["O", 0.1419, 0.9462, 0.6751], ["Hf", 0.648, 0.5085, 0.9358], ["O", 0.5738, 0.0698, 0.7382], ["O", 0.9887, 0.4923, 0.6195], ["O", 0.6693, 0.092, 0.8249], ["O", 0.5324, 0.5042, 0.8549], ["O", 0.213, 0.2225, 0.7108], ["Hf", 0.0085, 0.6984, 0.9355], ["O", 0.5121, 0.4891, 0.6222], ["O", 0.8168, 0.1633, 0.6225], ["O", 0.0056, 0.5078, 0.964], ["O", 0.9624, 0.6251, 0.7805], ["O", 0.7314, 0.0139, 0.7703], ["Hf", 0.8415, 0.3226, 0.9351], ["O", 0.6657, 0.3344, 0.9642], ["Hf", 0.8313, 0.0171, 0.6501], ["Hf", 0.4758, 0.1462, 0.9354], ["O", 0.6248, 0.3331, 0.6742], ["O", 0.0097, 0.1516, 0.6754], ["O", 0.2782, 0.5101, 0.7251], ["O", 0.8269, 0.1744, 0.9651], ["O", 0.2162, 0.3468, 0.7898], ["Hf", 0.7262, 0.5141, 0.7789], ["O", 0.1709, 0.7068, 0.7302], ["O", 0.2979, 0.1778, 0.8346], ["O", 0.8271, 0.6575, 0.6205], ["O", 0.833, 0.6588, 0.9646], ["O", 0.3796, 0.7614, 0.6749], ["Hf", 0.1052, 0.3315, 0.7065], ["O", 0.021, 0.3566, 0.9176], ["O", 0.4254, 0.1311, 0.7857], ["O", 0.9908, 0.9841, 0.6228], ["Ba", 0.131, 0.1559, 0.9239], ["Hf", 0.8362, 0.8268, 0.8862], ["Hf", 0.7249, 0.0187, 0.7281], ["O", 0.6624, 0.5409, 0.7395], ["Hf", 0.1482, 0.5146, 0.6448], ["O", 0.5015, 0.9958, 0.6217], ["Hf", 0.3275, 0.8778, 0.65], ["Hf", 0.4206, 0.5946, 0.8729], ["O", 0.5182, 0.5125, 0.966], ["Hf", 0.6256, 0.17, 0.6525], ["Ba", 0.4516, 0.2232, 0.7296]]}, "structure_after_r2scan": {"lattice_angstrom": [[9.228, 5.328, 0.0], [-9.228, 5.328, 0.0], [0.0, 0.0, 46.778]], "sites_fractional": [["Si", 0.9968, 0.4976, 0.585], ["Si", 0.1673, 0.8334, 0.5839], ["Si", 0.0009, 0.9978, 0.5865], ["Si", 0.165, 0.335, 0.5861], ["Si", 0.3313, 0.668, 0.5861], ["Si", 0.3395, 0.1617, 0.5853], ["Si", 0.5021, 0.497, 0.5871], ["Si", 0.6707, 0.8355, 0.5884], ["Si", 0.4997, 0.9981, 0.586], ["Si", 0.6662, 0.3324, 0.5855], ["Si", 0.8314, 0.6636, 0.5846], ["Si", 0.8321, 0.1663, 0.5867], ["C", 0.1648, 0.6651, 0.5718], ["C", 0.3346, 0.9953, 0.5709], ["C", 0.1685, 0.1665, 0.5741], ["C", 0.3352, 0.501, 0.5738], ["C", 0.5019, 0.8323, 0.5738], ["C", 0.5013, 0.3331, 0.5719], ["C", 0.6659, 0.667, 0.5734], ["C", 0.8354, 0.001, 0.5733], ["C", 0.6659, 0.1654, 0.573], ["C", 0.8317, 0.4984, 0.5718], ["C", 0.9987, 0.8318, 0.5723], ["C", 0.9976, 0.3311, 0.5722], ["Si", 0.1664, 0.6663, 0.5318], ["Si", 0.334, 0.999, 0.5315], ["Si", 0.1667, 0.1667, 0.5328], ["Si", 0.3341, 0.5003, 0.5327], ["Si", 0.5004, 0.8329, 0.5327], ["Si", 0.5004, 0.3336, 0.5321], ["Si", 0.666, 0.6668, 0.5326], ["Si", 0.8338, 0.0003, 0.5326], ["Si", 0.6663, 0.1663, 0.5323], ["Si", 0.8328, 0.4995, 0.5318], ["Si", 0.9995, 0.8331, 0.5319], ["Si", 0.9992, 0.3323, 0.5321], ["C", 0.1667, 0.5, 0.5187], ["C", 0.3333, 0.8333, 0.5187], ["C", 0.1667, 1.0, 0.5187], ["C", 0.3333, 0.3333, 0.5187], ["C", 0.5, 0.6667, 0.5187], ["C", 0.5, 0.1667, 0.5187], ["C", 0.6667, 0.5, 0.5187], ["C", 0.8333, 0.8333, 0.5187], ["C", 0.6667, 1.0, 0.5187], ["C", 0.8333, 0.3333, 0.5187], ["C", 0.0, 0.6667, 0.5187], ["C", 0.0, 0.1667, 0.5187], ["Si", 0.1667, 0.5, 0.4782], ["Si", 0.3333, 0.8333, 0.4782], ["Si", 0.1667, 1.0, 0.4782], ["Si", 0.3333, 0.3333, 0.4782], ["Si", 0.5, 0.6667, 0.4782], ["Si", 0.5, 0.1667, 0.4782], ["Si", 0.6667, 0.5, 0.4782], ["Si", 0.8333, 0.8333, 0.4782], ["Si", 0.6667, 1.0, 0.4782], ["Si", 0.8333, 0.3333, 0.4782], ["Si", 0.0, 0.6667, 0.4782], ["Si", 0.0, 0.1667, 0.4782], ["C", 0.1667, 0.6667, 0.4647], ["C", 0.3333, 0.0, 0.4647], ["C", 0.1667, 0.1667, 0.4647], ["C", 0.3333, 0.5, 0.4647], ["C", 0.5, 0.8333, 0.4647], ["C", 0.5, 0.3333, 0.4647], ["C", 0.6667, 0.6667, 0.4647], ["C", 0.8333, 0.0, 0.4647], ["C", 0.6667, 0.1667, 0.4647], ["C", 0.8333, 0.5, 0.4647], ["C", 0.0, 0.8333, 0.4647], ["C", 0.0, 0.3333, 0.4647], ["Si", 0.1667, 0.6667, 0.4243], ["Si", 0.3333, 0.0, 0.4243], ["Si", 0.1667, 0.1667, 0.4243], ["Si", 0.3333, 0.5, 0.4243], ["Si", 0.5, 0.8333, 0.4243], ["Si", 0.5, 0.3333, 0.4243], ["Si", 0.6667, 0.6667, 0.4243], ["Si", 0.8333, 0.0, 0.4243], ["Si", 0.6667, 0.1667, 0.4243], ["Si", 0.8333, 0.5, 0.4243], ["Si", 0.0, 0.8333, 0.4243], ["Si", 0.0, 0.3333, 0.4243], ["C", 1.0, 0.5, 0.411], ["C", 0.1667, 0.8333, 0.411], ["C", 0.0, 0.0, 0.411], ["C", 0.1667, 0.3333, 0.411], ["C", 0.3333, 0.6667, 0.411], ["C", 0.3333, 0.1667, 0.411], ["C", 0.5, 0.5, 0.411], ["C", 0.6667, 0.8333, 0.411], ["C", 0.5, 1.0, 0.411], ["C", 0.6667, 0.3333, 0.411], ["C", 0.8333, 0.6667, 0.411], ["C", 0.8333, 0.1667, 0.411], ["Si", 1.0, 0.5, 0.3705], ["Si", 0.1667, 0.8333, 0.3705], ["Si", 0.0, 0.0, 0.3705], ["Si", 0.1667, 0.3333, 0.3705], ["Si", 0.3333, 0.6667, 0.3705], ["Si", 0.3333, 0.1667, 0.3705], ["Si", 0.5, 0.5, 0.3705], ["Si", 0.6667, 0.8333, 0.3705], ["Si", 0.5, 1.0, 0.3705], ["Si", 0.6667, 0.3333, 0.3705], ["Si", 0.8333, 0.6667, 0.3705], ["Si", 0.8333, 0.1667, 0.3705], ["C", 0.1667, 0.6667, 0.3571], ["C", 0.3333, 0.0, 0.3571], ["C", 0.1667, 0.1667, 0.3571], ["C", 0.3333, 0.5, 0.3571], ["C", 0.5, 0.8333, 0.3571], ["C", 0.5, 0.3333, 0.3571], ["C", 0.6667, 0.6667, 0.3571], ["C", 0.8333, 0.0, 0.3571], ["C", 0.6667, 0.1667, 0.3571], ["C", 0.8333, 0.5, 0.3571], ["C", 0.0, 0.8333, 0.3571], ["C", 0.0, 0.3333, 0.3571], ["H", 0.1667, 0.6667, 0.3342], ["H", 0.3333, 0.0, 0.3342], ["H", 0.1667, 0.1667, 0.3342], ["H", 0.3333, 0.5, 0.3342], ["H", 0.5, 0.8333, 0.3342], ["H", 0.5, 0.3333, 0.3342], ["H", 0.6667, 0.6667, 0.3342], ["H", 0.8333, 0.0, 0.3342], ["H", 0.6667, 0.1667, 0.3342], ["H", 0.8333, 0.5, 0.3342], ["H", 0.0, 0.8333, 0.3342], ["H", 0.0, 0.3333, 0.3342], ["Si", 0.0016, 0.502, 0.9996], ["Si", 0.1645, 0.8334, 0.9995], ["Si", 0.996, 0.998, 0.9977], ["Si", 0.1677, 0.3353, 0.9989], ["Si", 0.3318, 0.6648, 0.9991], ["Si", 0.3324, 0.1657, 0.9987], ["Si", 0.4984, 0.4993, 0.9999], ["Si", 0.6668, 0.8337, 0.0089], ["Si", 0.4993, 0.0037, 0.9996], ["Si", 0.6651, 0.3338, 0.9997], ["Si", 0.8359, 0.6679, 0.999], ["Si", 0.8325, 0.1712, 0.0003], ["C", 0.1673, 0.6676, 0.0132], ["C", 0.3319, 0.9995, 0.0131], ["C", 0.1649, 0.166, 0.0118], ["C", 0.334, 0.5008, 0.0134], ["C", 0.4986, 0.8341, 0.0128], ["C", 0.4989, 0.3332, 0.0131], ["C", 0.668, 0.6664, 0.0134], ["C", 0.8327, 0.0031, 0.0136], ["C", 0.6655, 0.1683, 0.0137], ["C", 0.8333, 0.5005, 0.0128], ["C", 0.9983, 0.834, 0.0131], ["C", 0.0009, 0.3351, 0.0132], ["Si", 0.1663, 0.6661, 0.0534], ["Si", 0.3329, 0.0003, 0.0533], ["Si", 0.1667, 0.1662, 0.0527], ["Si", 0.3327, 0.4992, 0.0535], ["Si", 0.4987, 0.8334, 0.0545], ["Si", 0.4991, 0.3325, 0.0534], ["Si", 0.6672, 0.6658, 0.0546], ["Si", 0.8342, 0.0013, 0.0546], ["Si", 0.6662, 0.1676, 0.0537], ["Si", 0.8338, 0.5001, 0.0534], ["Si", 0.0001, 0.8335, 0.0533], ["Si", 0.0003, 0.3342, 0.0535], ["C", 0.1667, 0.5, 0.0672], ["C", 0.3333, 0.8333, 0.0672], ["C", 0.1667, 1.0, 0.0672], ["C", 0.3333, 0.3333, 0.0672], ["C", 0.5, 0.6667, 0.0672], ["C", 0.5, 0.1667, 0.0672], ["C", 0.6667, 0.5, 0.0672], ["C", 0.8333, 0.8333, 0.0672], ["C", 0.6667, 1.0, 0.0672], ["C", 0.8333, 0.3333, 0.0672], ["C", 0.0, 0.6667, 0.0672], ["C", 0.0, 0.1667, 0.0672], ["Si", 0.1667, 0.5, 0.1077], ["Si", 0.3333, 0.8333, 0.1077], ["Si", 0.1667, 1.0, 0.1077], ["Si", 0.3333, 0.3333, 0.1077], ["Si", 0.5, 0.6667, 0.1077], ["Si", 0.5, 0.1667, 0.1077], ["Si", 0.6667, 0.5, 0.1077], ["Si", 0.8333, 0.8333, 0.1077], ["Si", 0.6667, 1.0, 0.1077], ["Si", 0.8333, 0.3333, 0.1077], ["Si", 0.0, 0.6667, 0.1077], ["Si", 0.0, 0.1667, 0.1077], ["C", 0.1667, 0.6667, 0.1211], ["C", 0.3333, 0.0, 0.1211], ["C", 0.1667, 0.1667, 0.1211], ["C", 0.3333, 0.5, 0.1211], ["C", 0.5, 0.8333, 0.1211], ["C", 0.5, 0.3333, 0.1211], ["C", 0.6667, 0.6667, 0.1211], ["C", 0.8333, 0.0, 0.1211], ["C", 0.6667, 0.1667, 0.1211], ["C", 0.8333, 0.5, 0.1211], ["C", 0.0, 0.8333, 0.1211], ["C", 0.0, 0.3333, 0.1211], ["Si", 0.1667, 0.6667, 0.1615], ["Si", 0.3333, 0.0, 0.1615], ["Si", 0.1667, 0.1667, 0.1615], ["Si", 0.3333, 0.5, 0.1615], ["Si", 0.5, 0.8333, 0.1615], ["Si", 0.5, 0.3333, 0.1615], ["Si", 0.6667, 0.6667, 0.1615], ["Si", 0.8333, 0.0, 0.1615], ["Si", 0.6667, 0.1667, 0.1615], ["Si", 0.8333, 0.5, 0.1615], ["Si", 0.0, 0.8333, 0.1615], ["Si", 0.0, 0.3333, 0.1615], ["C", 1.0, 0.5, 0.1748], ["C", 0.1667, 0.8333, 0.1748], ["C", 0.0, 0.0, 0.1748], ["C", 0.1667, 0.3333, 0.1748], ["C", 0.3333, 0.6667, 0.1748], ["C", 0.3333, 0.1667, 0.1748], ["C", 0.5, 0.5, 0.1748], ["C", 0.6667, 0.8333, 0.1748], ["C", 0.5, 1.0, 0.1748], ["C", 0.6667, 0.3333, 0.1748], ["C", 0.8333, 0.6667, 0.1748], ["C", 0.8333, 0.1667, 0.1748], ["Si", 1.0, 0.5, 0.2153], ["Si", 0.1667, 0.8333, 0.2153], ["Si", 0.0, 0.0, 0.2153], ["Si", 0.1667, 0.3333, 0.2153], ["Si", 0.3333, 0.6667, 0.2153], ["Si", 0.3333, 0.1667, 0.2153], ["Si", 0.5, 0.5, 0.2153], ["Si", 0.6667, 0.8333, 0.2153], ["Si", 0.5, 1.0, 0.2153], ["Si", 0.6667, 0.3333, 0.2153], ["Si", 0.8333, 0.6667, 0.2153], ["Si", 0.8333, 0.1667, 0.2153], ["C", 0.1667, 0.6667, 0.2288], ["C", 0.3333, 0.0, 0.2288], ["C", 0.1667, 0.1667, 0.2288], ["C", 0.3333, 0.5, 0.2288], ["C", 0.5, 0.8333, 0.2288], ["C", 0.5, 0.3333, 0.2288], ["C", 0.6667, 0.6667, 0.2288], ["C", 0.8333, 0.0, 0.2288], ["C", 0.6667, 0.1667, 0.2288], ["C", 0.8333, 0.5, 0.2288], ["C", 0.0, 0.8333, 0.2288], ["C", 0.0, 0.3333, 0.2288], ["H", 0.1667, 0.6667, 0.2517], ["H", 0.3333, 0.0, 0.2517], ["H", 0.1667, 0.1667, 0.2517], ["H", 0.3333, 0.5, 0.2517], ["H", 0.5, 0.8333, 0.2517], ["H", 0.5, 0.3333, 0.2517], ["H", 0.6667, 0.6667, 0.2517], ["H", 0.8333, 0.0, 0.2517], ["H", 0.6667, 0.1667, 0.2517], ["H", 0.8333, 0.5, 0.2517], ["H", 0.0, 0.8333, 0.2517], ["H", 0.0, 0.3333, 0.2517], ["Hf", 0.6192, 0.0928, 0.7814], ["Hf", 0.9824, 0.7141, 0.8191], ["O", 0.6743, 0.3366, 0.621], ["O", 0.8311, 0.5002, 0.9196], ["O", 0.3354, 0.6651, 0.9646], ["O", 0.1333, 0.8959, 0.7946], ["O", 0.8864, 0.7965, 0.8444], ["O", 0.3115, 0.6742, 0.6213], ["O", 0.3413, 0.162, 0.9639], ["O", 0.8703, 0.9927, 0.8999], ["O", 0.4008, 0.749, 0.8738], ["Hf", 0.2714, 0.8314, 0.882], ["O", 0.3416, 0.4955, 0.9115], ["Hf", 0.7558, 0.7043, 0.711], ["O", 0.662, 0.6627, 0.9094], ["O", 0.8095, 0.5192, 0.8247], ["Hf", 0.1069, 0.7985, 0.7533], ["O", 0.6099, 0.7796, 0.7183], ["O", 0.6476, 0.7837, 0.8595], ["O", 0.4166, 0.8797, 0.8016], ["O", 0.174, 0.3512, 0.9643], ["O", 0.0033, 0.8137, 0.9047], ["Hf", 0.3216, 0.9989, 0.8173], ["O", 0.5639, 0.4722, 0.7976], ["O", 0.726, 0.0681, 0.6768], ["O", 0.4308, 0.987, 0.8542], ["O", 0.726, 0.3058, 0.7744], ["Ba", 0.636, 0.2886, 0.8608], ["O", 0.1265, 0.6959, 0.6627], ["O", 0.6666, 0.1664, 0.916], ["Ba", 0.2962, 0.2485, 0.6542], ["O", 0.5043, 0.0075, 0.9649], ["O", 0.5855, 0.5763, 0.6812], ["O", 0.3027, 0.4596, 0.8486], ["O", 0.3326, 0.9963, 0.9091], ["O", 0.1596, 0.3521, 0.6209], ["O", 0.8798, 0.9221, 0.7274], ["O", 0.4515, 0.0593, 0.6726], ["O", 0.5163, 0.3226, 0.9144], ["Hf", 0.9964, 0.8058, 0.6471], ["Ba", 0.3035, 0.5964, 0.777], ["O", 0.1661, 0.8422, 0.6191], ["O", 0.9633, 0.7396, 0.7219], ["Hf", 0.6739, 0.4996, 0.6494], ["O", 0.0184, 0.4314, 0.6843], ["Ba", 0.0121, 0.0791, 0.7795], ["O", 0.8595, 0.6211, 0.6748], ["O", 0.6919, 0.8544, 0.6231], ["O", 0.1671, 0.6695, 0.9141], ["O", 0.2713, 0.4613, 0.672], ["Hf", 0.6764, 0.6641, 0.8236], ["Hf", 0.202, 0.5117, 0.9355], ["O", 0.8255, 0.7281, 0.7915], ["Hf", 0.3728, 0.3625, 0.8214], ["Hf", 0.5368, 0.8794, 0.8363], ["O", 0.5301, 0.7147, 0.8109], ["Hf", 0.066, 0.0087, 0.704], ["O", 0.1485, 0.824, 0.9651], ["O", 0.8715, 0.8627, 0.6733], ["O", 0.9449, 0.203, 0.7296], ["O", 0.1787, 0.9963, 0.7385], ["Hf", 0.0237, 0.6097, 0.6979], ["O", 0.9682, 0.9901, 0.9641], ["O", 0.3615, 0.1442, 0.6182], ["Ba", 0.6759, 0.9254, 0.9371], ["O", 0.1551, 0.7911, 0.8463], ["Hf", 0.4315, 0.6308, 0.6952], ["O", 0.1586, 0.9464, 0.673], ["Hf", 0.6449, 0.5023, 0.9352], ["O", 0.5813, 0.0558, 0.7377], ["O", 0.9942, 0.4925, 0.6197], ["O", 0.6802, 0.0741, 0.8235], ["O", 0.5618, 0.5004, 0.8537], ["O", 0.2253, 0.2187, 0.7107], ["Hf", 0.012, 0.6941, 0.9354], ["O", 0.5171, 0.4877, 0.6221], ["O", 0.8206, 0.1602, 0.6225], ["O", 0.0039, 0.5047, 0.9639], ["O", 0.9875, 0.6175, 0.779], ["O", 0.7503, 0.0116, 0.769], ["Hf", 0.8415, 0.3228, 0.9357], ["O", 0.6649, 0.3326, 0.964], ["Hf", 0.842, 0.015, 0.6499], ["Hf", 0.4758, 0.138, 0.9353], ["O", 0.6398, 0.3334, 0.6741], ["O", 0.0237, 0.1471, 0.6754], ["O", 0.2909, 0.5075, 0.7258], ["O", 0.8287, 0.1756, 0.9656], ["O", 0.2347, 0.3318, 0.7919], ["Hf", 0.7524, 0.5006, 0.7782], ["O", 0.1766, 0.695, 0.7291], ["O", 0.3282, 0.1729, 0.8367], ["O", 0.8313, 0.6564, 0.6204], ["O", 0.8304, 0.657, 0.9638], ["O", 0.3935, 0.767, 0.675], ["Hf", 0.1181, 0.3283, 0.7063], ["O", 0.0163, 0.3507, 0.9174], ["O", 0.4431, 0.126, 0.7866], ["O", 0.9948, 0.9812, 0.6224], ["Ba", 0.1287, 0.1439, 0.9234], ["Hf", 0.8309, 0.8132, 0.8849], ["Hf", 0.7401, 0.0154, 0.7269], ["O", 0.6976, 0.5385, 0.7384], ["Hf", 0.153, 0.5102, 0.6446], ["O", 0.5029, 0.9962, 0.6219], ["Hf", 0.3316, 0.8806, 0.6514], ["Hf", 0.4502, 0.5836, 0.876], ["O", 0.5189, 0.5108, 0.9656], ["Hf", 0.6378, 0.1687, 0.6525], ["Ba", 0.4693, 0.218, 0.728]]}, "definitions": "The barrier for holes is the channel's valence edge less the insulator's, and that for electrons is the insulator's conduction edge less the channel's. By our own rule, the glass's valence edge passes over one filled level for every 20 anions, which in oxides usually puts it 0.2 to 0.7 eV under the highest, and with nitrogen can put it further. Its conduction edge passes over up to as many empty levels that are spread over fewer than ten atoms.", "run_times": ["r²SCAN and HSE06 on the channel's crystal (8 atoms): 8 s on 16 vCPUs (Intel Xeon).", "melt, quench and vibrations of the glass with PET-MAD, 6 runs (98 atoms): 853 to 956 s each on 4 vCPUs (Intel Xeon).", "r²SCAN relaxation of the glass in the DFT code, 6 runs (98 atoms): 169 to 1,075 s each on 16 vCPUs (AMD EPYC, Intel Xeon).", "levels of the glass in the DFT code, once with HSE06 and twice with dielectric-dependent PBE0, 6 runs (98 atoms): 490 to 875 s each on 16 vCPUs (AMD EPYC, Intel Xeon).", "melt and quench of the insulator on the channel with PET-MAD, 10 runs (278 atoms): 714 to 2,203 s each on 16 vCPUs (AMD EPYC, Intel Xeon).", "r²SCAN relaxation of the stack in the DFT code, 10 runs (374 atoms): 234 to 487 s each on 16 vCPUs (AMD EPYC, Intel Xeon)."]}